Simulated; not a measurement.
{"formula": "VNiGe", "space_group": "P6_3/mmc", "property": "relaxed structure and formation energy", "method": {"name": "r²SCAN", "program": "dft", "known_error": "On magnetic metals in our tests, it missed measured formation enthalpies by 0.08 eV per atom and volumes by 2% on average."}, "notes": ["A learned potential took the relaxation's first steps, and DFT finished it. No distortion of lower symmetry was looked for, except any that an order of spins or orbitals brings, so the crystal may be unstable against one.", "The hull is built from a list of measured and predicted phases of these elements, in the same method. Most of those were relaxed by a learned potential and then loosely by DFT, which in a few left the potential's cell as it was.", "In our tests the cohesive energies of 22 transition metals missed by 0.4 eV per atom on average, and a compound carries its elements' errors in proportion.", "The states at the Fermi level are averaged over about 0.1 eV.", "The formation energy is relative to bcc V, ferromagnetic fcc Ni and diamond Ge.", "r²SCAN can give a metal moments that are too large, or that the real one lacks, and can choose the wrong order.", "r²SCAN's large moments on V made several metals' volumes over 5% too large in our tests."], "caution": "Some of these results are doubtful; see the notes after them.", "values": {"formation_energy_eV_per_atom": -0.362, "energy_above_hull_meV_per_atom": 36, "cohesive_energy_eV_per_atom": 4.76, "band_gap_eV": 0.0, "states_at_fermi_level_per_eV_per_atom": 0.77, "unenhanced_sommerfeld_coefficient_mJ_per_K2_per_mol_of_atoms": 1.83, "density_g_per_cm3": 7.85, "volume_Å3_per_atom": 12.85, "magnetic_order": "antiferromagnetic", "kind_of_order_is_decided_in_this_method": true, "net_moment_μB_per_formula_unit": 0.0, "dimensions_of_bonding": 3, "is_polar": false, "nearest_neighbours_Å": {"Ni–Ge": 2.37, "V–V": 2.65}, "neighbours": {"V": "2 V at 2.65 Å, 6 Ni at 2.71 Å and 6 Ge at 2.71 Å", "Ni": "5 Ge (3 at 2.37 and 2 at 2.65 Å) and 6 V at 2.71 Å", "Ge": "5 Ni (3 at 2.37 and 2 at 2.65 Å) and 6 V at 2.71 Å"}, "shortest_distances_of_other_pairs_Å": {"Ni–Ni": 3.55, "Ge–Ge": 3.55}, "lowest_mixture_of_other_formulas": [{"formula": "V5Ge3", "space_group": "I4/mcm", "share_of_atoms": 0.533, "formation_energy_eV_per_atom": -0.422, "structure_is_from": "the Materials Project"}, {"formula": "Ni3Ge", "space_group": "Pm-3m", "share_of_atoms": 0.333, "formation_energy_eV_per_atom": -0.244, "structure_is_from": "the Materials Project"}, {"formula": "Ni5Ge3", "space_group": "C2/c", "share_of_atoms": 0.133, "formation_energy_eV_per_atom": -0.27, "structure_is_from": "the Materials Project"}], "energy_above_that_mixture_meV_per_atom": -20}, "structure": {"cell": {"a": 4.097, "c": 5.304}, "sites": [["V", "2a", 0, 0, 0], ["Ni", "2c", "1/3", "2/3", 0.25], ["Ge", "2d", "1/3", "2/3", 0.75]], "relaxed_in": "r²SCAN", "before_relaxation": {"source": "a calculated one from the Alexandria database", "space_group": "P6_3mc", "cell": {"a": 4.08, "c": 5.388}, "sites": [["V", "2a", 0, 0, 0], ["Ni", "2b", "1/3", "2/3", 0.2212], ["Ge", "2b", "1/3", "2/3", 0.7558]]}}, "notes_on_the_results": {"notes": ["The crystal's relaxation began in space group P6_3mc with 6 atoms in the primitive cell, and ended within 0.03 Å of the higher symmetry of space group P6_3/mmc.", "The crystal lies 36 meV per atom above another structure of this formula, one from the Materials Project in space group Pnma. That structure has a formation energy of −0.398 eV per atom and 13.2 Å³ per atom, and is listed with 12 atoms in its primitive cell. On its own mesh of k-points, that structure's gap is zero in r²SCAN (a full calculation may find another magnetic order). The Materials Project or the COD lists a sample in that space group.", "In its magnetic order, a distortion strains the crystal by up to 0.3%, which is averaged out in the structure that is given."]}, "run_times": {"relaxation_and_ground_state": ["The learned potential PET-OMat, first guess at the structure, which DFT may not use (6 atoms): 12 s on 4 vCPUs (AMD EPYC).", "r²SCAN single point, 14 runs: from 9 s (6 atoms, 800 k-points, light settings) to 94 s (6 atoms, 800 k-points, spin-polarised, light settings) on 4 vCPUs, summing to 7.7 min.", "r²SCAN single point, 10 runs (spin-polarised): from 19 s (12 atoms, 648 k-points) to 3.4 min (12 atoms, 400 k-points, light settings) on 16 vCPUs, summing to 13 min.", "r²SCAN relaxation (6 atoms, 567 k-points, spin-polarised, 8 steps): 1.8 min on 4 vCPUs (AMD EPYC).", "r²SCAN relaxation, 9 runs (spin-polarised): from 24 s (12 atoms, 240 k-points, 2 steps) to 6.6 min (24 atoms, 120 k-points, 11 steps) on 16 vCPUs, summing to 27 min.", "r²SCAN relaxation, with its SCF unconverged (6 atoms, 567 k-points, spin-polarised): 59 s on 4 vCPUs (AMD EPYC).", "r²SCAN single point with band energies (12 atoms, 648 k-points, bands at 256 k-points, spin-polarised): 39 s on 16 vCPUs (AMD EPYC).", "Together these used 11 vCPU-hours."]}}